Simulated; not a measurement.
{"formula": "SnO", "space_group": "P4/nmm", "property": "point defect", "of": {"defect": "interstitial Sn"}, "method": {"name": "r²SCAN+rVV10 supercell at one k-point, searched from several starting structures in PBEsol, corrected for its size, and set against HSE06's band edges, with the energies of the states that are stable or nearly so from a larger supercell of 100 atoms", "program": "VASP 6.6.1, with our DFT code for the band edges and the permittivity, and pydefect 0.10.1 for the correction", "known_error": "This sort of defect wasn't checked systematically, but donors' levels deeper than 0.1 eV were 0.4 eV from measured ones on average, and anion vacancies' 0.6 eV; formation energies were 0.5 eV off for Schottky and Frenkel pairs, nearly all in halides, and a like calculation of neutral oxygen vacancies was 0.8 eV off; those tests had no larger supercell and no host whose gap r²SCAN closes."}, "notes": ["O₂ is taken as no richer than at 1000 K and 1 bar, and all else is at 0 K.", "The values leave out spin–orbit coupling."], "caution": "Some of these results are doubtful; see the notes after them.", "structure": {"origin_choice": 2, "cell": {"a": 3.794, "c": 4.767}, "sites": [["Sn", "2c", 0.25, 0.25, 0.2403], ["O", "2a", 0.75, 0.25, 0]], "relaxed_in": "r²SCAN+rVV10", "starting_structure": "a measured one from the Crystallography Open Database"}, "values": {"host_band_gap_eV": 0.27, "stable_charges": [2, 1, 0], "further_charges_may_be_stable": true, "transition_levels": [{"charges": "+2/+1", "above_valence_band_eV": 0.1, "below_conduction_band_eV": 0.17}, {"charges": "+1/0", "above_valence_band_eV": null, "below_conduction_band_eV": null}], "formation_energy_with_fermi_level_at_valence_band_top_eV": {"+2": 4.12, "+1": 4.22, "0": null}, "formation_energy_with_fermi_level_in_mid_gap_eV": 4.36, "growth_for_these_energies": {"favours_the_defect": "most", "chemical_potentials_from_elements_at_0_K_eV": {"Sn": 0.0}, "in_equilibrium_with": ["the phases into which the crystal would decompose, in its place", "elemental Sn"]}, "unpaired_electrons": {"+2": 0, "+1": 1}}, "ground_state": {"method": "r²SCAN+rVV10", "program": "our DFT code", "energy_above_hull_meV_per_atom": 39, "magnetic_order": "none"}, "notes_on_the_results": {"notes": ["Charges from +4 to −2 were calculated, in a supercell of 48 atoms whose images lie 9.7 Å apart. There, at one mean-value k-point, away from Γ, VASP relaxed 27 defect structures with PBEsol, and then, with r²SCAN+rVV10, the best at each charge that the defect held. A relaxation stops, often at its first step in the second functional, once it is predicted to gain under 4 meV more in the first or 8 meV in the second, and that gain is counted. One that runs out of steps may have up to 50 meV left. The size correction (after Kumagai and Oba) uses a static permittivity of 12 to 22 by axis, from our DFT code's perturbation theory with r²SCAN. That functional gives this crystal next to no gap, so the permittivity is a rough one, from a coarse k-mesh that avoids the points of high symmetry.", "Aligned by the mean electrostatic potential, HSE06's valence-band top lies 0.16 eV below r²SCAN+rVV10's, and its conduction-band bottom 0.09 eV above r²SCAN+rVV10's, whose gap is 0.02 eV with the supercell's settings. Since its bands meet or nearly do, r²SCAN+rVV10's edges needn't be the same states as HSE06's, so whatever rests on them is rough. Unless it is said below, a deep level stays put while those edges move, so its depth changes by that edge's shift.", "With r²SCAN+rVV10, VASP also relaxed the states that are stable or nearly so in a larger supercell, of 100 atoms whose images lie 12.3 Å apart, and corrected them likewise. That changed their energies by −0.02 eV at +2, −0.13 eV at +1 and +0.09 eV at 0. The results include those changes, while the structures and any other state's energy are the first cell's. Counting from the valence-band top, the first cell alone gave (+2/+1) at 0.20 eV; (+1/0) not settled. A still larger cell might move (+2/+1) by up to as much again, either way.", "The level (+1/0) isn't given: a further electron may well be held like the one before it, but this method can't show how deeply. It isn't known whether the defect can turn negative.", "At a charge of +2, it has 5 Sn at 2.65 to 2.92 Å and 4 O at 2.99 to 3.06 Å, and one Sn atom has moved 1.0 Å away from it. At a charge of +1, with one unpaired electron and 36% of the atoms' spin on one Sn, it has 5 Sn at 2.62 to 2.96 Å and 4 O at 3.02 Å, and one Sn atom has moved 1.0 Å away from it.", "At a charge of 0 it or the atoms near it can rearrange, but the best such structure that was found misses being stable by 0.39 eV where it comes nearest: it has 2 O at 2.11 to 2.26 Å, and one Sn atom has moved 1.5 Å away from it.", "These energies put the crystal 39 meV per atom above its competing phases of other formulas, so it is taken as level with them, which narrows the chemical potentials' range or fixes them.", "At a charge of −2 at least one starting structure didn't settle, or rearranged the whole cell, and is left out. That near the valence-band top, and at so high a charge, (+2/+1) may not lie in the gap at all, given the error of the correction for the cell's size. Not every starting structure settled in the search for a distortion that traps an electron at a charge of +2, so a lower state at a charge of +1 may have been missed.", "These further numbers aren't settled. By r²SCAN+rVV10's own states, at +4, +3, +2, +1, 0, −1 and −2, (+1/0) lies 0.37 eV inside the conduction band.", "These numbers aren't settled, and are only for information. With the Fermi level at the valence-band top, the formation energy came out at 4.48 eV or less at a charge of 0. A bound isn't a run's energy, but that of the next charge with a weakly bound carrier added.", "With the Fermi level at the valence-band top, the formation energy is 5.79 eV at a charge of +4, 5.42 eV at +3, 5.40 eV at −1 and 6.47 eV at −2. By these runs those charges are never stable, and in a larger cell the defect may not keep them.", "The level (+2/+1) lies inside r²SCAN's own valence band, and would leave the gap if it moved with that edge to HSE06's. Each charge's spin was chosen in PBEsol, at a k-point that splits degenerate levels, so a higher one may be the true one. Only the nearest neighbours are listed, so longer bonds may be left out.", "The remaining notes are on the crystal's structure and ground state.", "Only estimates put some other structures of this formula higher, so one may still be lower. They rest partly on a stored DFT result in our DFT code's r²SCAN+rVV10, and partly on structures that a learned potential relaxed, and DFT didn't.", "The ground state's bands, in r²SCAN+rVV10, touch or overlap only slightly, and that functional can close a real gap."]}, "run_times": {"this_property": ["Our DFT code, r²SCAN single point, 2 runs (4 atoms): 3 s (150 k-points) and 3 s (588 k-points) on 4 vCPUs (AMD EPYC).", "Our DFT code, r²SCAN single point with band energies, 3 runs (4 atoms): from 3 s (320 k-points, bands at 12 k-points) to 4 s (320 k-points, bands at 175 k-points) on 4 vCPUs (AMD EPYC), summing to 10 s.", "Our DFT code, r²SCAN single point with band energies (4 atoms, 320 k-points, bands at 899 k-points): 4 s on 16 vCPUs (AMD EPYC).", "Our DFT code, HSE06 single point with band energies (4 atoms, 216 k-points, bands at 1 k-point): 10 s on 16 vCPUs (AMD EPYC).", "Our DFT code, r²SCAN DFPT permittivity and Born charges with their ground state (4 atoms, 108 k-points): 29 s on 4 vCPUs (AMD EPYC).", "Our DFT code, r²SCAN DFPT Γ-point phonons with their ground state (4 atoms, 108 k-points): 23 s on 4 vCPUs (AMD EPYC).", "pydefect, finite-size charge corrections, 29 runs: 2 to 3 s each on 4 vCPUs, summing to 66 s.", "Its runs, timed or not, include those on the perfect crystal, and any on an element, but not those behind its hull of competing phases."]}}